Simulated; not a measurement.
{"material": "amorphous Bi₂₅Ga₁₅Te₆₀ oxide", "family": "optical oxide films and glasses", "design": {"base": "Te", "second": "Ga", "second_percent": 15, "third": "Bi", "third_percent": 25, "fourth": null, "fourth_percent": 0}, "nominal_atomic_percent": {"Bi": 8.93, "Ga": 5.36, "O": 64.29, "Te": 21.43}, "method": "One cell of this glass, which learned potentials quenched from the melt and DFT then relaxed. One cell's values scatter about the glass's. Springs kept the hot anions from pairing. So fast a quench leaves more disorder than a real glass has, and the composition may really crystallise or unmix. VASP then calculated the cells in r²SCAN+rVV10 at one k-point, without spin. A cell counts as relaxed if no force is over 0.15 eV/Å. A learned potential proposes how the ions follow a strain or a field, and directions in which it slides are pinned. That can leave one cell's modulus a fifth too high. The moduli are Voigt's averages, an upper bound. Neighbours are counted within 1.32 times the cation's usual distance to its three nearest anions, and their means are over the cations. The mean bond length averages each kind of bond's median. The formation energy is from the elements' crystals and molecules, whose runs had their own cutoff and k-meshes, with no correction. The electrons' responses are plain r²SCAN's. ε∞ and the Born charges are from our DFT code, by perturbation theory on a 3×3×3 mesh, and the ions' part of κ from its r²SCAN+rVV10 forces at one k-point. For the charges and the ions' part, our DFT code first relaxed each cell's atoms and volume again, in r²SCAN+rVV10. ε∞, the other values and any relaxed structure shown are of the cells as VASP had relaxed them. The spectrum is VASP's, of independent electrons on a 2×2×2 mesh, with the empty bands raised by HSE06's shift. Tauc's line is fitted where α is 30,000 to 200,000 per cm, and no gap is given where it ends well below the cells' lowest transitions. The index is at 633 nm, from our DFT code's ε∞, with that spectrum's dispersion.", "check_against_measurements": {"summary": "Against measurements on dense films and bulk glasses of oxides and oxynitrides, this method's mean error, and its root-mean-square error in a change, were: density 1% low and 5% (45 cases); Young's modulus 18% low and 21% (29 cases); index 1% high and 3% (34 cases); dielectric constant κ 3% low and 37% (76 cases); Tauc gap 13% low and 23% (31 cases, and 1 with no value). Over amorphous materials of all sorts, they were 1% high and 2% for 50 bond lengths, and 1% high and 13% for 53 coordination numbers. No formation energy or thermal conductivity was compared. Those cases had ε∞, the Born charges and the forces from VASP, so the index and κ with our DFT code's haven't been compared with measurements.", "properties": {"density": {"bar": "met", "least_change_taken_as_resolved": "12%"}, "Young's modulus": {"bar": "missed, with an error in a change of 21% (23% among films), against a bar of 11% and 64% for predicting no change", "least_change_taken_as_resolved": "26%"}, "refractive index": {"bar": "missed, with an error in a change of 4.1% among films, against a bar of 3.5% and 19% for predicting no change", "least_change_taken_as_resolved": "7%"}, "dielectric constant κ": {"bar": "missed, with an error in a change of 37% (45% among films), against a bar of 15% and 90% for predicting no change", "least_change_taken_as_resolved": "57%"}, "Tauc gap": {"bar": "missed, with an error in a change of 23%, against a bar of 9% and 39% for predicting no change", "least_change_taken_as_resolved": "26%"}, "mean bond length": {"bar": "missed, with an error in a change of 2.7% among films, against a bar of 2% and 22% for predicting no change", "least_change_taken_as_resolved": "4%"}, "mean coordination number": {"bar": "missed, with an error in a change of 13% (15% among films), against a bar of 10% and 69% for predicting no change", "least_change_taken_as_resolved": "17%"}}}, "atoms_in_the_cell": {"Bi": 9, "Ga": 5, "O": 63, "Te": 21}, "density_g_per_cm3": 6.316, "youngs_modulus_gpa": 53.724, "mean_coordination": 4.429, "mean_bond_length_angstrom": 2.09, "formation_energy_ev_per_atom": -1.287, "static_dielectric_constant": 21.854, "refractive_index": 2.188, "tauc_gap_ev": 3.808, "bulk_modulus_gpa": 35.578, "shear_modulus_gpa": 21.518, "electronic_dielectric_constant": 4.522, "hse06_gap_between_levels_at_gamma_ev": 3.989, "failures": [], "structure_from_the_learned_potential": {"cubic_cell_side_angstrom": 11.541, "positions_angstrom": {"Bi": [[11.37, 10.708, 5.521], [3.712, 3.59, 2.659], [9.55, 3.048, 6.476], [0.718, 4.438, 10.344], [5.271, 1.983, 5.616], [0.429, 0.763, 1.201], [11.301, 4.486, 3.142], [3.385, 9.832, 10.994], [4.446, 7.176, 2.122]], "Ga": [[1.875, 8.198, 4.905], [7.369, 0.623, 8.737], [10.098, 1.428, 9.412], [1.702, 1.66, 4.146], [3.71, 5.397, 5.188]], "O": [[8.653, 0.802, 10.946], [2.433, 8.551, 3.156], [6.564, 6.472, 2.735], [1.35, 11.17, 7.419], [4.595, 3.747, 4.623], [11.21, 2.944, 1.456], [7.961, 10.627, 4.694], [8.606, 1.895, 8.397], [9.612, 10.469, 6.851], [2.458, 4.463, 6.253], [8.529, 4.927, 6.938], [0.659, 0.476, 3.239], [1.32, 2.24, 10.137], [4.318, 5.404, 0.8], [4.839, 10.544, 5.367], [7.552, 7.77, 5.043], [6.795, 7.126, 7.967], [10.333, 2.943, 10.492], [5.512, 7.776, 0.064], [5.428, 5.97, 5.798], [4.138, 6.214, 8.183], [9.564, 7.337, 8.047], [6.06, 9.892, 2.84], [2.684, 0.067, 10.029], [1.663, 10.23, 0.968], [11.203, 4.553, 5.666], [10.721, 11.258, 9.987], [6.002, 1.001, 9.898], [5.426, 2.856, 0.423], [8.121, 10.439, 9.19], [11.089, 1.516, 7.86], [3.5, 1.279, 4.156], [2.098, 9.026, 9.481], [2.981, 4.428, 10.009], [9.732, 3.06, 4.042], [2.257, 10.195, 5.175], [8.777, 10.925, 2.048], [5.696, 5.102, 10.13], [3.554, 0.84, 6.914], [9.399, 6.393, 3.627], [9.375, 4.846, 1.248], [7.809, 3.619, 10.912], [11.289, 8.253, 11.095], [7.232, 3.424, 2.628], [0.502, 6.896, 4.256], [1.703, 3.36, 3.42], [4.527, 0.322, 0.549], [0.867, 1.733, 5.763], [2.554, 7.69, 0.681], [5.159, 9.307, 9.307], [10.201, 5.774, 10.336], [10.238, 9.107, 4.073], [7.54, 2.485, 5.318], [6.895, 0.04, 7.04], [1.209, 6.499, 9.274], [2.336, 1.684, 1.02], [0.392, 8.675, 6.063], [0.164, 6.118, 1.242], [3.177, 7.221, 5.763], [5.892, 0.955, 3.746], [3.399, 5.635, 3.346], [6.848, 10.271, 11.516], [0.401, 4.097, 8.187]], "Te": [[5.071, 7.373, 7.023], [1.43, 1.596, 7.595], [1.18, 8.5, 1.684], [0.908, 5.365, 6.856], [8.003, 9.566, 3.04], [6.281, 0.889, 0.236], [7.836, 9.987, 6.535], [3.263, 10.53, 6.763], [3.077, 1.766, 10.771], [8.36, 6.028, 8.489], [6.371, 4.516, 0.346], [4.582, 11.089, 3.521], [9.331, 3.023, 0.586], [9.172, 10.527, 10.837], [0.421, 8.203, 9.269], [10.072, 6.598, 0.447], [7.509, 6.045, 4.289], [8.123, 2.071, 3.534], [10.404, 7.491, 5.079], [6.565, 8.725, 10.376], [3.945, 6.003, 10.246]]}}, "structure_relaxed_by_dft": {"cubic_cell_side_angstrom": 11.587, "positions_angstrom": {"Bi": [[11.41, 10.739, 5.502], [3.718, 3.639, 2.64], [9.556, 3.034, 6.459], [0.723, 4.47, 10.374], [5.268, 1.957, 5.586], [0.455, 0.801, 1.187], [11.349, 4.527, 3.164], [3.419, 9.881, 11.025], [4.481, 7.212, 2.141]], "Ga": [[1.883, 8.211, 4.932], [7.405, 0.617, 8.78], [10.131, 1.466, 9.437], [1.702, 1.69, 4.157], [3.716, 5.405, 5.217]], "O": [[8.693, 0.825, 10.979], [2.442, 8.57, 3.173], [6.604, 6.533, 2.754], [1.357, 11.21, 7.405], [4.591, 3.753, 4.626], [11.294, 2.995, 1.422], [7.941, 10.669, 4.707], [8.629, 1.912, 8.407], [9.622, 10.574, 6.818], [2.435, 4.471, 6.266], [8.53, 4.91, 6.92], [0.635, 0.511, 3.25], [1.317, 2.254, 10.222], [4.338, 5.424, 0.839], [4.828, 10.646, 5.34], [7.596, 7.777, 5.064], [6.834, 7.093, 8.012], [10.368, 2.989, 10.516], [5.531, 7.833, 0.092], [5.432, 5.955, 5.871], [4.178, 6.181, 8.271], [9.599, 7.273, 8.039], [6.047, 9.916, 2.869], [2.683, 0.087, 10.081], [1.714, 10.295, 1.006], [11.24, 4.558, 5.7], [10.786, 11.356, 10.057], [6.031, 0.991, 9.951], [5.447, 2.865, 0.442], [8.208, 10.492, 9.24], [11.13, 1.515, 7.883], [3.498, 1.276, 4.148], [2.103, 9.066, 9.514], [3.009, 4.43, 10.114], [9.751, 3.072, 4.033], [2.264, 10.213, 5.185], [8.728, 10.993, 2.074], [5.723, 5.083, 10.217], [3.534, 0.853, 6.898], [9.437, 6.423, 3.629], [9.437, 4.869, 1.251], [7.844, 3.605, 11.01], [11.39, 8.276, 11.17], [7.246, 3.479, 2.655], [0.494, 6.908, 4.28], [1.704, 3.395, 3.433], [4.552, 0.302, 0.555], [0.869, 1.735, 5.786], [2.592, 7.77, 0.691], [5.204, 9.304, 9.367], [10.254, 5.835, 10.434], [10.288, 9.144, 4.09], [7.57, 2.468, 5.297], [6.913, 0.016, 7.083], [1.243, 6.527, 9.353], [2.378, 1.717, 1.016], [0.379, 8.7, 6.07], [0.2, 6.13, 1.289], [3.169, 7.224, 5.814], [5.882, 0.959, 3.677], [3.405, 5.677, 3.372], [6.865, 10.326, 11.55], [0.417, 4.115, 8.219]], "Te": [[5.094, 7.336, 7.103], [1.412, 1.57, 7.604], [1.222, 8.568, 1.693], [0.898, 5.365, 6.877], [7.979, 9.621, 3.049], [6.292, 0.876, 0.236], [7.863, 10.04, 6.537], [3.279, 10.59, 6.749], [3.071, 1.786, 10.801], [8.389, 5.987, 8.487], [6.417, 4.5, 0.376], [4.575, 11.152, 3.488], [9.419, 3.06, 0.584], [9.239, 10.614, 10.872], [0.445, 8.218, 9.342], [10.16, 6.634, 0.505], [7.561, 6.074, 4.287], [8.143, 2.106, 3.508], [10.451, 7.531, 5.088], [6.601, 8.76, 10.458], [3.989, 5.991, 10.326]]}}, "run_times": ["r²SCAN response to a field in our DFT code, 8 runs (98 atoms): 33 to 41 s each on one H100.", "r²SCAN+rVV10 relaxation in our DFT code, 4 runs (98 atoms): 63 to 464 s each on 8 vCPUs (AMD EPYC, Intel Xeon).", "r²SCAN+rVV10 force constants in our DFT code, along moves proposed by the learned potential PET-MAD-S 1.6, 4 runs (98 atoms): 195 to 571 s each on 8 vCPUs (AMD EPYC, Intel Xeon)."]}